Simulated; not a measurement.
{"step": "CH3C* → CH3* + C*", "face": "NiAl(100)", "about": "Part of a network of reactions for the thermal atomic layer deposition of NiAl on itself. The slab was cut from the crystal at rev-vdW-DF2's lattice (a = 2.881 Å), and is 8.6 Å thick, with its lowest 57% of atoms held and Al outermost. In rev-vdW-DF2 its surface energy is 26% above that of the lowest face that was tried, (110), at chemical potentials midway between those of the film's equilibria with its two neighbouring solids. In rev-vdW-DF2's tests of this slab with Cl, CO and an adatom, a finer k-mesh than the energies' moved an energy of adsorption by up to 0.02 eV (1.4%), a wider cell (where the site was the same) by 0.007 eV (0.4%), and more held layers by 0.03 eV (1.9%), where the percentages are of those energies' mean size.", "method": "Plane-wave PAW DFT in our DFT code. rev-vdW-DF2 made the structures and vibrations, from starts that learned potentials proposed, and r²SCAN+rVV10, optB88-vdW and RPBE are single points on those structures. optB88-vdW is close kin to rev-vdW-DF2, so their agreement shows little, and RPBE has no dispersion, so it binds large fragments too weakly. A star marks what is adsorbed. Each fragment is alone in its cell on a clean face, where a film that grows is crowded and rough. Energies are electronic, with no zero-point energy unless they say so. The slab is Al48Ni36, with its lowest 48 atoms held, in a cell of 1.00 nm² by 25 Å, with a dipole correction. Its k-mesh is 2×2 shifted for structures and 3×3 shifted for energies, which are extrapolated from a Gaussian smearing of 0.2 eV. Each energy had a search for lower electronic states. rev-vdW-DF2's also tested for a magnet, and the other methods have spin only where it found one. Wavenumbers are with the slab held still, so by the reduced mass the stretch of a bond to one of its atoms is too low, by up to about half where that atom is much the lighter. Reactants and products are each at their lowest found, and apart, from runs that aren't among those timed here. Atoms count as bonded within 1.22 times the sum of their covalent radii plus 0.1 Å, and hollows of different stacking aren't told apart.", "search": "The learned potential PET-MAD began 18 scans and 40 guesses with the bonds half made, and refined the lowest, which it also tried at 24 other places. Another learned potential climbed from 32 copies of the lowest tops. DFT tried 2 of the lowest paths, and a lower one may exist. Moves between sites and conformers are taken to be faster than the step. One calculator jumped between all these structures, which is the likely cause of any warning on its trajectory's energy.", "known_errors": ["Against 15 barriers of small molecules on Ru, Rh, Ir and NiAl, derived from measurements (three are those of functionals that match molecular beams, one of them RPBE), the mean absolute error was 0.41 eV (46% of the mean size) in rev-vdW-DF2, 0.50 (55%) in r²SCAN+rVV10, 0.35 (39%) in optB88-vdW and 0.16 (18%) in RPBE. On average rev-vdW-DF2 put the 7 from the gas 0.56 eV (77%) too low, the 5 splittings on the surface 0.29 eV (31%) too low and the 3 recombinations 0.28 eV (22%) too high. In rev-vdW-DF2, 29 differences between them of over 0.2 eV (0.87 on average) were 58% off, and 86% had the right sign. So rev-vdW-DF2 missed our pass mark (0.2 eV and 25%, with differences under 50% off and 85% right in sign). RPBE met it. Trends between faces are barely tested. No measured case had a halogen, a precursor or a large ligand, or was on Mo or a silicide.", "A random 162 steps were searched again on PET-MAD alone, about three times as hard and from another seed. In rev-vdW-DF2 its top was over 0.1 eV lower (about 14% of a typical barrier) in 24, and that much higher in 11. Only 10 of the lower ones were converged saddles that lead to the products, and those were at most 0.5 eV lower.", "As a test of the program alone, VASP made r²SCAN+rVV10 single points on the same structures for 1099 steps of smaller fragments without spin. Its barriers differed from our DFT code's by a mean 0.004 eV (0.6% of their mean size), and by at most 0.03."], "outcome": "The top is a saddle that was converged on DFT's forces, with a negative curvature along its mode. DFT relaxations from its two sides gave the structures before and after it. Those could stop at 0.05 eV/Å, so either may be a shelf and no true minimum.", "top_above_the_reactants_eV": {"rev-vdW-DF2": 1.43, "r²SCAN+rVV10": 1.39, "optB88-vdW": 1.47, "RPBE": 1.63, "range": "0.24 eV, 16% of their mean size (0.08 eV without RPBE)"}, "reaction_energy_eV": {"rev-vdW-DF2": -0.61, "r²SCAN+rVV10": -0.79, "optB88-vdW": -0.65, "RPBE": -0.47, "range": "0.32 eV, 51% of their mean size (0.18 eV without RPBE)", "signs": "agree"}, "rates": {"about": "By transition-state theory, at kT/h over the highest in free energy of the top and the two sides, with no tunnelling, diffusion or count of equivalent paths. Where two fragments meet, a constant is per site, and is to be multiplied by both coverages. The adsorbate's atoms vibrate harmonically on a rigid slab, with imaginary modes and those under 50 cm⁻¹ raised to that, which understates the entropy of what is loosely bound.", "°C": [200, 300, 400], "forward": {"rev-vdW-DF2_zero_point_change_to_the_top_eV": -0.09, "rev-vdW-DF2_prefactor_over_the_top_at_300_°C_per_s": "2.9e+12", "log10_rate_constant_per_s": {"rev-vdW-DF2": [-1.9, 0.7, 2.5], "r²SCAN+rVV10": [-1.4, 1.1, 2.8], "optB88-vdW": [-2.3, 0.4, 2.2], "RPBE": [-4.0, -1.1, 1.0], "range": [2.6, 2.2, 1.8], "range_without_RPBE": [0.9, 0.7, 0.6]}}, "backward": {"rev-vdW-DF2_zero_point_change_to_the_top_eV": -0.03, "rev-vdW-DF2_prefactor_over_the_top_at_300_°C_per_s": "2.1e+12", "log10_rate_constant_per_s": {"rev-vdW-DF2": [-9.1, -5.3, -2.7], "r²SCAN+rVV10": [-10.6, -6.6, -3.8], "optB88-vdW": [-9.9, -6.0, -3.3], "RPBE": [-9.7, -5.9, -3.1], "range": [1.5, 1.3, 1.1], "range_without_RPBE": [1.5, 1.3, 1.1]}}}, "in_rev-vdW-DF2": {"apart": {"CH3C*": "C to 4 Al", "CH3*": "C to 1 Al", "C*": "C to 4 Al and 1 Ni"}, "along_the_path": {"before": {"eV_against_the_top_on_the_structures_mesh": -1.44, "parting_C1–C2_Å": 1.54, "bonded": "C to 4 Al"}, "top": {"eV_against_the_top_on_the_structures_mesh": 0.0, "parting_C1–C2_Å": 2.12, "bonded": "C to 4 Al and 1 Ni; C to 1 Al"}, "after": {"eV_against_the_top_on_the_structures_mesh": -1.44, "parting_C1–C2_Å": 3.26, "bonded": "C to 4 Al and 1 Ni; C to 1 Al"}}, "at_the_top": {"bonds_to_the_slab_Å": {"C1–Al(s)": [2.07, 2.07, 2.07, 2.09], "C1–Ni(s)": [2.22], "C2–Al(s)": [2.21]}, "own_bonds_Å": {"C2–H3": 1.1, "C2–H4": 1.1, "C2–H5": 1.09}, "bader_charge_e": -2.48, "bader_charges_e": {"C1": -2.18, "C2": -0.41, "H3": 0.02, "H4": 0.02, "H5": 0.06}, "work_function_eV": {"clean": 4.22, "with_it": 4.01}, "d_band_centre_of_the_bonded_atoms_when_clean_eV": -1.98, "largest_move_of_a_slab_atom_Å": 0.24, "wavenumbers_cm-1": "473i 120 161 244 294 457 503 635 660 1088 1344 1393 2893 3002 3072", "structure_Å": "C1 0.00 0.00 0.61; C2 0.29 -1.41 2.16; H3 1.31 -1.80 2.35; H4 -0.50 -2.15 2.36; H5 0.12 -0.52 2.77; Ni(s) 0.00 -0.02 -1.61; Al(s) 0.39 -1.95 0.01; Al(s) -0.39 1.96 0.01; Al(s) 1.92 0.40 -0.05; Al(s) -1.93 -0.37 -0.05"}}, "run_times": ["a search for a fragment's poses with the learned potential PET-MAD (89 atoms): 184 s on 16 vCPUs (AMD EPYC).", "a search for a step's saddles with the learned potential PET-MAD (89 atoms): 1,019 s on 16 vCPUs (Intel Xeon).", "rev-vdW-DF2 search for a saddle and its ends in our DFT code, with the learned potential PET-MAD choosing the steps (89 atoms): 421 s on 16 vCPUs (AMD EPYC).", "rev-vdW-DF2 relaxation of a slab in our DFT code (84 atoms): 53 s on 16 vCPUs (Intel Xeon).", "rev-vdW-DF2 single point on a slab in our DFT code, with a search for lower electronic states, 3 runs (84 to 89 atoms): 25 to 516 s each on 16 vCPUs (AMD EPYC, Intel Xeon).", "r²SCAN+rVV10 single point on a slab in our DFT code, with a search for lower electronic states, 2 runs (84 to 89 atoms): 214 to 427 s each on 16 vCPUs (AMD EPYC, Intel Xeon).", "optB88-vdW single point on a slab in our DFT code, with a search for lower electronic states, 2 runs (84 to 89 atoms): 37 to 152 s each on 16 vCPUs (AMD EPYC, Intel Xeon).", "RPBE single point on a slab in our DFT code, with a search for lower electronic states, 2 runs (84 to 89 atoms): 28 to 58 s each on 16 vCPUs (AMD EPYC, Intel Xeon).", "searches for saddles and their ends with a learned potential, and not DFT (89 atoms): 27 s on one shared H100.", "rev-vdW-DF2 force constants of an adsorbate by finite differences in our DFT code (89 atoms): 318 s on 16 vCPUs (AMD EPYC)."]}